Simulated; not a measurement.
{"formula": "BaSrAs6", "space_group": "Cm", "property": "surface energy and work function", "of": {"face": "(0 0 1)", "terminations": ["Ba, with As at 0.69 Å beneath it as cut", "Sr, with 3 As at 0.76 Å beneath it as cut"]}, "method": {"name": "r²SCAN+rVV10 on a slab", "program": "dft", "known_error": "In our r²SCAN tests, work functions were 0.2 eV too low on average and up to 0.7 (37 faces of 16 crystals), and five elements' mean surface energies within 21% of measurement; compounds' are untested."}, "notes": ["The surface stress is rough: in our test on one face of a metal, it went from 0.8 to 1.9 N/m with the mesh and the thickness.", "The cut breaks 7.8 Ba–As (3.40 to 3.44 Å) and 7.8 Sr–As (3.38 to 3.46 Å) bonds per nm², for the two new faces together.", "The slab's two sides differ, so its energy and stress are their means, and any pair of numbers is in the order of the terminations.", "The slab is bare and stoichiometric. A learned potential (PET-OMat) chose its cut and starting positions, from which r²SCAN+rVV10 relaxed it, with its middle held. A reconstruction may have been missed, and no other thickness was tried."], "structure": {"cell": {"a": 9.909, "b": 7.727, "c": 5.959, "beta": 112.95}, "sites": [["Ba", "2a", 0, 0, 0], ["Sr", "2a", 0.3268, 0, 0.6703], ["As", "2a", 0.664, 0, 0.1252], ["As", "2a", 0.6623, 0, 0.5406], ["As", "4b", 0.0244, 0.2366, 0.5279], ["As", "4b", 0.3027, 0.2302, 0.152]], "relaxed_in": "r²SCAN+rVV10", "starting_structure": "a calculated one from the Open Quantum Materials Database", "slab": {"atoms": 24, "thickness_A": 16.5, "surface_cell": {"a": 6.28, "b": 6.28, "gamma": 104.1}}}, "values": {"mean_surface_energy_J_per_m2": 0.52, "work_function_eV": [2.06, 2.78], "mean_tensile_surface_stress_averaged_over_directions_N_per_m": 0.0, "outer_atoms_move_out_from_slab_middle_A": [{"Ba": -0.13}, {"Sr": -0.37}]}, "ground_state": {"method": "r²SCAN+rVV10", "program": "dft", "energy_above_hull_meV_per_atom": 8, "magnetic_order": "none"}, "run_times": {"this_property": ["The learned potential PET-OMat, first guess at the structure, which DFT may not use (8 atoms): 11 s on 4 vCPUs (Intel Xeon).", "The learned potential PET-OMat, screening and relaxations of candidate slabs, 3 runs (at most 112 atoms): from 58 s (1 face) to 2.3 min (12 faces) on 16 vCPUs, summing to 4.5 min.", "r²SCAN+rVV10 relaxation in a fixed cell, 6 runs (cell with vacuum): from 77 s (24 atoms, 35 k-points, 8 steps) to 5.3 min (48 atoms, 24 k-points, 7 steps) on 16 vCPUs (Intel Xeon), summing to 21 min.", "r²SCAN+rVV10 single point, 11 runs: from 34 s (8 atoms, 972 k-points) to 6.0 min (48 atoms, 35 k-points, cell with vacuum) on 16 vCPUs (Intel Xeon), summing to 27 min.", "r²SCAN+rVV10 single point with band energies (24 atoms, 90 k-points, bands at 29 k-points, cell with vacuum): 2.7 min on 16 vCPUs (Intel Xeon).", "Together these used 15 vCPU-hours.", "These runs were for 6 cuts of its faces together."]}}